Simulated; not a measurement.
{"formula": "Bi2(SeO3)2(SeO4)", "space_group": "C2/c", "property": "a calculation that gave no result", "of": {"calculation": "a search for hops in a learned potential", "settings": {"ion": "O", "by": "interstitial"}}, "method": {"name": "a search for hops in a learned potential, for the crystal as relaxed in r²SCAN", "program": "UPET 0.3.1, and the DFT code"}, "notes": ["The remaining notes are on the crystal's structure and ground state.", "With spin–orbit coupling a gap in r²SCAN is usually too narrow, so it needn't be nearer the real one than the gap without."], "caution": "The crystal's structure or ground state is in some doubt; see the notes after the results.", "structure": {"cell": {"a": 15.994, "b": 7.568, "c": 8.089, "beta": 112.99}, "sites": [["Bi", "8f", 0.18, 0.1536, 0.1505], ["Se", "4e", 0, 0.8911, 0.25], ["Se", "8f", 0.1261, 0.4271, 0.4675], ["O", "8f", 0.0196, 0.2282, 0.9318], ["O", "8f", 0.0927, 0.0121, 0.305], ["O", "8f", 0.1294, 0.3747, 0.2654], ["O", "8f", 0.1914, 0.2711, 0.6112], ["O", "8f", 0.2053, 0.3995, 0.0185]], "relaxed_in": "r²SCAN", "starting_structure": "a measured one from the Crystallography Open Database"}, "ground_state": {"method": "r²SCAN", "program": "dft", "energy_above_hull_meV_per_atom": 0, "magnetic_order": "none"}, "notes_on_the_results": {"notes": ["No barrier is given for interstitial O, since the search in the learned potential failed to reach the saddle of a hop that may decide the barrier, and a second search, in PET-OMat, gave no sound path either. So DFT had no sound path to calculate. The search ran in the learned potential PET-MAD, in a supercell of 90 atoms that repeats every 8.1 Å, with the crystal's lattice held. The interstitial and its saddles were then relaxed again in a cell of 270 atoms (14.8 Å), whose energies are given. The potential has no notion of charge. The interstitial is at (0.03, 0.46, 0.39), with 1 Se at 1.59 Å. Energies are counted from the interstitial's lowest form. The lowest hop is one of 2.42 Å, with its saddle at 2.01 eV. Of 2 candidate hops, 1 was followed to a saddle. Halfway along, and roughly relaxed by the potential in the smaller cell, one hop whose saddle wasn't reached lies at 0.71 eV. The search broke down there, so that is no result. Its band had its highest image at 3.17 eV when given up, which is no result either. The search was then repeated with PET-OMat as the potential. As the potential relaxes them, without DFT, the hops that it followed to a saddle cross the crystal in the (2 0 −1) plane at 1.59 eV, which is at best an upper limit. That figure doesn't count as a value. Halfway along, and roughly relaxed by the potential in the smaller cell, 2 hops whose saddles weren't reached lie at 0.62 eV (though its saddle is probably over 0.70) and 0.87 eV. The search broke down there, so that is no result. Their bands had their highest images at 8.57 eV and 3.40 eV when given up, which is no result either. Every barrier, place, length and energy here, but the perfect crystal's, comes from structures that the learned potential relaxed and DFT didn't. Fixed settings of the search for hops, unless a run says otherwise: BFGS relaxes the defect's forms to 0.015 eV/Å or for 150 steps, whichever comes first. Each hop is first relaxed halfway along, in up to 5 of the roomiest ways past the atoms in between. Only hops that may bear on a barrier, and a few more, get a band, by one of those ways. Another way gets one only if its middle lies below that band's top, so a lower way can be missed. A band starts with 5 to 9 images between its ends, and has springs of 1 eV/Å² and the improved tangent. FIRE moves it to 0.3 eV/Å or for 25 steps, and then, with its top image climbing and looser limits for the others, to 0.04 eV/Å or for 80 steps. A band that passes a resting place is split there. A top image that hasn't settled is then moved on its own, by BFGS. A hop is given up if its ends relax to other places, if over 0.12 eV/Å is left on its top image, or if an atom jumps over 2.2 Å between images. In a larger cell BFGS relaxes each form and saddle to 0.01 eV/Å or for 110 steps, with a saddle kept from moving along its unstable mode, or along its band if none is found. It counts as lost there if its fastest atom's distance to one of its 4 nearest neighbours changes by over 0.3 Å. Any band still running 120 minutes into the search is stopped, and so is any relaxation at 180 minutes. Fixed settings of the denser bands in PET-MAD: up to 12 hops that still have no saddle, and may decide the easiest path or the barrier that was asked for, get such bands from two starts, and keep the lower. Those have 7 to 35 images between their ends, whatever number the run has set, and springs of 5 eV/Å². FIRE moves them whole for up to 250 steps, and only then do their top images climb, by BFGS. They are given up 220 minutes into the search, and in this potential the search's other two limits on time are 180 minutes longer than usual. Within one search, any second potential only recalculates the energies, with no atom moved, and its figures aren't given here.", "The remaining notes are on the crystal's structure and ground state.", "The ground state's band edges weren't searched for again with spin–orbit coupling, so its gap with that may be too wide.", "Without spin–orbit coupling, a wide gap in r²SCAN of an oxide of Bi is typically within about 10% of the measured edge of absorption."]}, "run_times": {"this_calculation": ["The learned potential PET-MAD, relaxations and nudged elastic bands for an interstitial's hops, then single points of the smaller cell in PET-OMat (91 atoms, at least 1 path, minima and saddles relaxed again with 271 atoms): 3.9 h on 16 vCPUs (AMD EPYC).", "The learned potential PET-OMat, relaxations and nudged elastic bands for an interstitial's hops, then single points of the smaller cell in PET-MAD (91 atoms, at least 5 paths, minima and saddles relaxed again with 271 atoms): 5.1 h on 16 vCPUs (AMD EPYC).", "Together these used 144 vCPU-hours."]}}